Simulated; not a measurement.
{"formula": "TlLa(SeO3)2", "space_group": "C2/c", "property": "relaxed structure and formation energy", "method": {"name": "r²SCAN", "program": "our DFT code", "known_error": "On oxides and halides in our tests, it missed measured formation enthalpies by 0.07 eV per atom and volumes by 1% on average. Its competing phases and elements may have used any of our builds. Put on one zero, their energies agreed within 0.13 meV per atom in nine of ten, but about one magnetic run in fifty ended in another state."}, "notes": ["A learned potential took the relaxation's first steps, and DFT finished it. No distortion of lower symmetry was looked for, except any that an order of spins or orbitals brings, so the crystal may be unstable against one.", "The values with spin–orbit coupling rest on a further run, with no atom moved. All the others leave it out. In our tests on six compounds, our DFT code and VASP differed by 0.01 eV per atom on average in the coupling's effect on the formation energy.", "The hull is built from a list of measured and predicted phases of these elements, in the same method. Most of those were relaxed by a learned potential and then loosely by DFT, which in a few left the potential's cell as it was.", "Without spin–orbit coupling, which lowers free atoms of Tl, Pb, Bi and Po, the cohesive energy is too high.", "A label such as O1 counts that element's sites, in the structure's order.", "Our list of phases has no other structure of this formula, so none was compared.", "The gap in r²SCAN is typically 20 to 30% too narrow, by our tests."], "structure": {"cell": {"a": 8.665, "b": 10.941, "c": 7.784, "beta": 106.44}, "sites": [["Tl", "4e", 0, 0.1624, 0.25], ["La", "4e", 0, 0.562, 0.25], ["Se", "8f", 0.2044, 0.1221, 0.8035], ["O", "8f", 0.0939, 0.3862, 0.074], ["O", "8f", 0.1857, 0.2687, 0.7326], ["O", "8f", 0.2232, 0.0403, 0.6264]], "relaxed_in": "r²SCAN", "before_relaxation": {"source": "a calculated one from the Alexandria database", "space_group": "C2/c", "cell": {"a": 8.833, "b": 11.006, "c": 7.988, "beta": 107.94}, "sites": [["Tl", "4e", 0, 0.1648, 0.25], ["La", "4e", 0, 0.561, 0.25], ["Se", "8f", 0.2061, 0.121, 0.8019], ["O", "8f", 0.0914, 0.3893, 0.0715], ["O", "8f", 0.1864, 0.2712, 0.7403], ["O", "8f", 0.2258, 0.0435, 0.6232]]}}, "values": {"formation_energy_eV_per_atom": -1.691, "energy_above_hull_meV_per_atom": 15, "cohesive_energy_eV_per_atom": 4.5, "band_gap_eV": 4.1, "gap_is_direct": false, "least_direct_gap_eV": 4.12, "density_g_per_cm3": 5.6, "volume_Å3_per_atom": 17.69, "magnetic_order": "none", "formation_energy_with_spin_orbit_eV_per_atom": -1.67, "band_gap_with_spin_orbit_eV": 4.01, "least_direct_gap_with_spin_orbit_eV": 4.02, "dimensions_of_bonding": 3, "is_polar": false, "nearest_neighbours_Å": {"Se–O": 1.69, "La–O": 2.48, "Tl–O": 2.79}, "neighbours": {"Tl": "8 O at 2.79 to 3.30 Å [2 more O at 3.83 Å]", "La": "8 O at 2.48 to 2.62 Å", "Se": "3 O (2 at 1.69 and 1 at 1.74 Å) [SeO₃ trigonal pyramid]", "O1": "1 Se at 1.74 Å, 2 La at 2.49 and 2.62 Å and 1 Tl at 3.03 Å", "O2": "1 Se at 1.69 Å, 1 La at 2.48 Å and 1 Tl at 2.79 Å", "O3": "1 Se at 1.69 Å, 1 La at 2.57 Å and 2 Tl at 3.26 and 3.30 Å"}, "shortest_distances_of_other_pairs_Å": {"Tl–Se": 3.55}, "lowest_mixture_of_other_formulas": [{"formula": "La2(SeO3)3", "space_group": "Pnma", "share_of_atoms": 0.7, "formation_energy_eV_per_atom": -2.044, "structure_is_from": "the Materials Project"}, {"formula": "Tl2SeO3", "space_group": "P2_1/c", "share_of_atoms": 0.3, "formation_energy_eV_per_atom": -0.916, "structure_is_from": "OQMD"}], "energy_above_that_mixture_meV_per_atom": 15}, "notes_on_the_results": {"notes": ["Through its 8 O, Tl shares edges with 2 Tl, 3 La and 2 Se, and corners with 4 La and 4 Se. Through its 8 O, La shares edges with 3 Tl, 2 La and 2 Se, and corners with 4 Tl and 4 Se. Through its 3 O, Se shares edges with 1 Tl and 1 La, and corners with 2 Tl and 2 La.", "The formation energy is relative to hcp Tl, double hcp La, trigonal Se and O₂ molecules.", "The relaxed crystal is itself among the listed phases, one from Alexandria.", "No moments survive from a start with parallel spins.", "The band gap is indirect, from a point near k = (0.33, 0, 0) to a point near k = (0.38, 0, −0.28). At their nearest, the two edges' k-points lie 0.23 Å⁻¹ apart. The least direct gap lies at a point near k = (0.34, 0, −0.26). Here k is in the reciprocal axes of the conventional cell."]}, "run_times": {"relaxation_and_ground_state": ["The learned potential PET-MAD, first guess at the structure, which DFT may not use (20 atoms): 15 s on 4 vCPUs (AMD EPYC).", "Our DFT code, r²SCAN single point, 2 runs (20 atoms): 12 s (18 k-points) and 29 s (30 k-points, spin-polarised) on 4 vCPUs (Intel Xeon).", "Our DFT code, r²SCAN relaxation, 2 runs (20 atoms): 10 s (128 k-points, 2 steps) and 11 s (30 k-points, 10 steps) on 16 vCPUs (AMD EPYC).", "Our DFT code, r²SCAN single point with band energies, 3 runs (20 atoms, 30 k-points): from 11 s (bands at 73 k-points) to 22 s (bands at 22 k-points) on 16 vCPUs, summing to 49 s.", "Our DFT code, r²SCAN+SOC single point with band energies (20 atoms, 18 k-points, bands at 13 k-points): 24 s on 16 vCPUs (Intel Xeon).", "Together these used 29 vCPU-minutes."]}}